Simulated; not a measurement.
{"formula": "Dy3Ga5O12", "space_group": "Ia-3d", "property": "relaxed structure and ground state", "method": {"name": "r²SCANh", "program": "our DFT code", "in_general": "The crystal is relaxed with density functional theory in our DFT code, a plane-wave PAW code, using r²SCANh, a hybrid of r²SCAN with a tenth of exact exchange, with spin. DFT starts from a learned potential's guess (PET-MAD or PET-OMat) where that lies near the starting structure, and from the starting structure too where the guess goes far. A few collinear magnetic orders are tried wherever a moment survives, and the relaxation keeps the starting symmetry unless such an order lowers it. All this is at 0 K, for perfectly ordered crystals, without zero-point energy, spin–orbit coupling, a Hubbard U or long-range dispersion forces. Here r²SCAN relaxes each crystal first and searches its magnetic orders. r²SCANh then relaxes it again on a coarser k-mesh, and its energy is corrected to the usual mesh by the change that r²SCAN shows between the two. That leaves an error of about 2 meV per atom in an insulator, and up to 20 in a metal. Where both functionals give a crystal no moments and a gap of over 0.15 eV, and r²SCAN shows that the coarser mesh displaces its structure, that is corrected in the same way.", "caveats": ["Holding 4f in the core can leave false steps in formation energy against La and Lu, which keep it in the valence. We haven't measured them in r²SCANh. A frozen 4f shell overstates the lanthanides' contraction. In our r²SCAN tests against measured cells, insulators' volumes were typically 2% too large with Pr or Nd and 1 to 2% too small with Dy to Tm, against 0.5% too large with Y, La or Lu.", "Our PAW files hold the 4f electrons of Dy in the core, as those of a trivalent ion, so its 4f moments and levels are left out unless a method treats that shell by name."]}, "notes": ["Dy is calculated as trivalent, with its 4f electrons held in the core, so their moment and levels are left out. Its PAW file is pslibrary's, regenerated by Quantum ESPRESSO 7.5's atomic code with an added f projector that was set by agreement with VASP.", "Holding 4f in the core can leave false steps in formation energy against La and Lu, which keep it in the valence. We haven't measured them in r²SCANh. A frozen 4f shell overstates the lanthanides' contraction. In our r²SCAN tests against measured cells, insulators' volumes were typically 2% too large with Pr or Nd and 1 to 2% too small with Dy to Tm, against 0.5% too large with Y, La or Lu."], "values": {"volume_Å3_per_atom": 11.45, "density_g_per_cm3": 7.45, "formation_energy_eV_per_atom": -2.862, "band_gap_eV": 5.15, "least_direct_gap_eV": 5.15, "magnetic_order_without_4f_moments": "none"}, "structure": {"cell": {"a": 12.237}, "sites": [["Dy", "24c", 0.125, 0, 0.25], ["Ga", "16a", 0, 0, 0], ["Ga", "24d", 0.375, 0, 0.25], ["O", "96h", 0.0277, 0.0555, 0.6499]], "relaxed_in": "r²SCANh", "starting_structure": "a measured one from the Crystallography Open Database", "before_relaxation": {"space_group": "Ia-3d", "cell": {"a": 12.306}, "sites": [["Dy", "24c", 0.125, 0, 0.25], ["Ga", "16a", 0, 0, 0], ["Ga", "24d", 0.375, 0, 0.25], ["O", "96h", 0.0278, 0.0549, 0.6499]]}}, "measured": ["Measured at 300 K: a = 12.306 Å (Patzke et al., Zeitschrift für Kristallographie - New Crystal Structures 214, 143, 1999; COD 8101510). The relaxed volume is 1.7% smaller. In the measured cell, the relaxed fractional coordinates put every atom within 0.01 Å of its measured place."], "notes_on_the_results": {"notes": ["Relaxed Dy₃Ga₅O₁₂: space group Ia-3d, 80 atoms in the primitive cell, 11.45 Å³ per atom, 7.45 g/cm³", "Neighbours: Dy has 8 O (4 at 2.34 and 4 at 2.42 Å). Ga1 has 6 O at 1.99 Å [GaO₆ octahedron, angles 84 to 96°]. Ga2 has 4 O at 1.84 Å [GaO₄ tetrahedron, angles 99 to 115°]. O has 2 Ga at 1.84 and 1.99 Å (127° apart) and 2 Dy at 2.34 and 2.42 Å. The shortest Dy–Ga distance is 3.06 Å, Ga–Ga 3.42 Å and Dy–Dy 3.75 Å.", "Formation energy: −2.862 eV per atom, from hcp Dy (space group P6_3/mmc, with weak ferromagnetic 5d moments in r²SCANh), α-Ga (space group Cmce) and O₂ molecules.", "Magnetism: no moments. Dy's 4f moment is left out, since its 4f electrons are held in the core.", "r²SCAN had relaxed the crystal to 11.54 Å³ per atom.", "Band gap (r²SCANh): 5.15 eV, direct, at Γ. On this structure r²SCAN's gap is 4.27 eV, and direct."]}, "run_times": {"this_calculation": ["The learned potential PET-OMat, first guess at the structure, which DFT may not use (80 atoms): 10 s on 4 vCPUs (AMD EPYC).", "Our DFT code, r²SCAN single point, 3 runs (80 atoms): from 16 s (4×4×4 k-mesh) to 21 s (3×3×3 k-mesh, spin-polarised) on 16 vCPUs (AMD EPYC), summing to 56 s.", "Our DFT code, r²SCAN single point (80 atoms, 2×2×2 k-mesh): 25 s on 4 vCPUs (Intel Xeon).", "Our DFT code, r²SCAN relaxation (80 atoms, 3×3×3 k-mesh, 5 steps): 15 s on 16 vCPUs (AMD EPYC).", "Our DFT code, r²SCANh relaxation (80 atoms, 2×2×2 k-mesh, 4 steps): 28 min on 32 vCPUs (AMD EPYC).", "Our DFT code, r²SCAN single point with band energies, 3 runs (80 atoms, 3×3×3 k-mesh): from 8 s (bands at 2 k-points) to 80 s (bands at 8 k-points) on 16 vCPUs, summing to 2.2 min.", "Our DFT code, r²SCANh single point (80 atoms, 2×2×2 k-mesh): 3.4 min on 32 vCPUs (Intel Xeon).", "Together these used 18 vCPU-hours."]}}